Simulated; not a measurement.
{"formula": "Gd(TeO3)F", "space_group": "P2_1/m", "property": "electric field gradients and quadrupole couplings", "method": {"name": "r²SCAN", "program": "dft", "known_error": "In our tests on 74 crystals, none a known magnet or with a U, 83 quadrupole couplings lay typically 10% from the measured ones, but small ones can be far off, and in four salts with nearly degenerate d orbitals Fe's Mössbauer splittings were mostly 1.6 to 3 times too large."}, "notes": ["The gradients are for atoms at rest. Vzz is the tensor's principal value of largest size. A coupling is the size of eQVzz/h, for the isotope's tabulated quadrupole moment Q (Stone, IAEA, INDC(NDS)-0833, 2021). A site's number counts its element's sites in the structure's order.", "Spin–orbit coupling is left out, which can move the gradients at and beside Gd and Te. In our tests it moved some heavy elements' by next to nothing, and Bi's in Bi₂Se₃ by over half.", "The gradient at Gd is less sure than the known error says: in our tests on three metals, Gd's was 0.4 to 1.6 times the measured one.", "The gradients are those of the magnetic state, whose order, uneven filling of the orbitals or slight distortion can give a site a gradient or an asymmetry that the structure's symmetry forbids. Where it makes a site's atoms differ, the largest is given. An NQR line leaves out the hyperfine field of that order, which would split it.", "The remaining notes are on the crystal's structure and ground state.", "The gap in r²SCAN is typically 20 to 30% too narrow, by our tests.", "r²SCAN can choose the wrong magnetic order, or give one to a crystal that really has none."], "caution": "The crystal's structure or ground state is in some doubt; see the notes after the results.", "values": {"sites": {"Gd": {"Vzz_1e21_V_per_m2": 6.35, "asymmetry": 0.49, "isotope": "155Gd", "quadrupole_coupling_size_MHz": 195, "highest_NQR_line_MHz": 101}, "Te": {"Vzz_1e21_V_per_m2": -44.0, "asymmetry": 0.27}, "O1": {"Vzz_1e21_V_per_m2": 10.2, "asymmetry": 0.19, "Vzz_axis": "towards a neighbouring Te", "isotope": "17O", "quadrupole_coupling_size_MHz": 6.29, "highest_NQR_line_MHz": 1.87}, "O2": {"Vzz_1e21_V_per_m2": 10.0, "asymmetry": 0.08, "Vzz_axis": "towards a neighbouring Te", "isotope": "17O", "quadrupole_coupling_size_MHz": 6.21, "highest_NQR_line_MHz": 1.86}, "F": {"Vzz_1e21_V_per_m2": 3.13, "asymmetry": 0.41}}}, "structure": {"cell": {"a": 4.505, "b": 7.191, "c": 6.82, "beta": 94.78}, "sites": [["Gd", "2e", 0.0432, 0.25, 0.1241], ["Te", "2e", 0.7882, 0.25, 0.6399], ["O", "2e", 0.076, 0.25, 0.4631], ["O", "4f", 0.0608, 0.5692, 0.1794], ["F", "2e", 0.5426, 0.25, 0.1358]], "relaxed_in": "r²SCAN", "starting_structure": "a calculated one, made by putting other elements into a structure from the Materials Project or the Crystallography Open Database and relaxing it with the learned potential PET-OMat"}, "ground_state": {"method": "r²SCAN", "program": "dft", "energy_above_hull_meV_per_atom": 37, "magnetic_order": "ferromagnetic", "kind_of_order_is_decided_in_this_method": false}, "notes_on_the_results": {"notes": ["By Löwdin's projections, O1's p orbital along the axis of Vzz holds 1.48 electrons, and the two across it 1.78 each on average; O2's p orbital along the axis of Vzz holds 1.48 electrons, and the two across it 1.78 each on average. These counts move charge from anions to cations, so they compare only between sites with like neighbours, and to about 0.03 electron. In our tests such counts followed large changes of a gradient, but not always those of about 10%.", "The remaining notes are on the crystal's structure and ground state.", "The magnetic order is undecided, since the lowest states are too close to rank with confidence."]}, "run_times": {"this_property": ["r²SCAN single point with electric field gradients (12 atoms, 200 k-points, spin-polarised): 30 s on 16 vCPUs (Intel Xeon).", "r²SCAN single point (12 atoms, 200 k-points, spin-polarised): 60 s on 16 vCPUs (Intel Xeon).", "Together these used 24 vCPU-minutes."]}}